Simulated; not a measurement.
{"formula": "Mg2SnO4", "space_group": "Pbam", "property": "Seebeck coefficient against doping and temperature", "of": {"carriers": "holes"}, "method": {"name": "Boltzmann equation at a constant relaxation time, on r²SCAN's bands with spin–orbit coupling", "program": "The DFT code and BoltzTraP2 26.3.1", "known_error": "In our only tests with gaps over 1 eV in r²SCAN, on three oxides and TiCoSb, whose gaps reach 2.2 eV, it fell short of all 14 measured coefficients, typically by a third. Our checks add no k-points between the lines that a note describes, so a value can occasionally be off by several times what they show, above all where many bands cross near an edge, as in a supercell."}, "notes": ["Each mass is that of one parabolic band with as many holes and the same conductivity or Seebeck coefficient.", "The values without an axis are for grains of all orientations side by side.", "While one sign of carrier conducts, the coefficient depends on how the relaxation time changes with energy, and not on its length. The second set of values has scattering in proportion to the density of states, which in doped crystals missed measurements by more, nearly always falling short, and sometimes had the wrong sign.", "Doping only moves the Fermi level in the static crystal's bands, which is crude at 10²¹ per cm³. Phonon drag and polarons are left out, and whether the crystal can be so doped or so heated isn't calculated.", "The remaining notes are on the crystal's structure and ground state.", "The gap in r²SCAN is typically 20 to 30% too narrow, by our tests."], "caution": "Some of these results are doubtful; see the notes after them.", "structure": {"cell": {"a": 5.149, "b": 9.828, "c": 3.069}, "sites": [["Mg", "4g", 0.0191, 0.288, 0], ["Sn", "2b", 0, 0, 0.5], ["O", "4g", 0.2097, 0.0886, 0], ["O", "4h", 0.2196, 0.8243, 0.5]], "relaxed_in": "r²SCAN", "starting_structure": "a calculated one from the Alexandria database"}, "values": {"net_doping_per_cm3": [1e+18, 1e+19, 1e+20, 1e+21], "seebeck_coefficient_microvolt_per_K": {"300 K": [642, 445, 259, 128], "600 K": [781, 583, 387, 209], "900 K": [841, 642, 445, 253]}, "seebeck_coefficient_with_scattering_by_density_of_states_microvolt_per_K": {"300 K": [545, 348, 164, 42], "600 K": [668, 470, 276, 112], "900 K": [744, 546, 349, 167]}, "seebeck_coefficient_by_axis_microvolt_per_K": {"a": {"300 K": [625, 428, 241, 105], "600 K": [757, 559, 364, 190], "900 K": [829, 631, 434, 246]}, "b": {"300 K": [642, 445, 260, 132], "600 K": [783, 585, 390, 210], "900 K": [838, 640, 442, 249]}, "c": {"300 K": [668, 471, 285, 145], "600 K": [802, 604, 407, 222], "900 K": [859, 660, 463, 269]}}, "conductivity_over_relaxation_time_1e18_per_ohm_m_s": {"300 K": [0.015, 0.15, 1.5, 13], "600 K": [0.013, 0.13, 1.3, 12], "900 K": [0.011, 0.11, 1.0, 10]}, "conductivity_over_relaxation_time_by_axis_1e18_per_ohm_m_s": {"a": {"300 K": [0.012, 0.12, 1.2, 8.9], "600 K": [0.0085, 0.085, 0.83, 7.2], "900 K": [0.0065, 0.065, 0.64, 5.9]}, "b": {"300 K": [0.026, 0.26, 2.5, 23], "600 K": [0.022, 0.22, 2.2, 21], "900 K": [0.018, 0.18, 1.8, 18]}, "c": {"300 K": [0.0071, 0.071, 0.73, 7.9], "600 K": [0.0074, 0.074, 0.74, 7.4], "900 K": [0.0067, 0.067, 0.67, 6.6]}}, "fermi_level_below_the_valence_band_top_eV": {"300 K": [-0.12, -0.06, 0.01, 0.1], "600 K": [-0.32, -0.2, -0.08, 0.06], "900 K": [-0.55, -0.37, -0.19, 0.0]}, "conductivity_mass_in_electron_masses": {"300 K": [1.9, 1.9, 1.9, 2.1], "600 K": [2.2, 2.2, 2.2, 2.4], "900 K": [2.7, 2.7, 2.7, 2.8]}, "seebeck_mass_in_electron_masses": {"300 K": [3.2, 3.2, 3.4, 4.9], "600 K": [4.6, 4.6, 4.7, 5.2], "900 K": [4.9, 4.9, 4.9, 5.0]}, "highest_power_factor_over_relaxation_time_1e10_W_per_m_K2_s": {"300 K": 22, "600 K": 52, "900 K": 64}, "doping_at_that_power_factor_per_cm3": {"300 K": 1e+21, "600 K": 1e+21, "900 K": 1e+21}, "seebeck_coefficient_at_that_power_factor_microvolt_per_K": {"300 K": 128, "600 K": 209, "900 K": 253}, "gap_of_these_bands_eV": 3.75}, "ground_state": {"method": "r²SCAN", "program": "dft", "energy_above_hull_meV_per_atom": 43, "magnetic_order": "none"}, "notes_on_the_results": {"notes": ["The bands have a gap of 3.75 eV, against a gap of 3.74 eV without spin–orbit coupling.", "Within 0.3 eV of their top, the valence bands have maxima at Γ (one valley), at the zone-boundary point k = (0, 0, 0.5) (one valley, 0.03 eV lower), at the zone-boundary point k = (0.5, 0, 0) (one valley, 0.20 eV lower) and at a point near k = (0, 0, 0.08) (2 valleys, 0.23 eV lower). Here k is in the reciprocal axes of the conventional cell. Valleys with a barrier of under 15 meV between them count as one. Where two bands cross, the interpolation can make the crossing look like a valley.", "The sums count the calculated bands' states within 1.2 eV of the band edges, with BoltzTraP2's limit on the Fermi function's argument (fd._FD_XMAX) set to 60. For the second set, our script finds the mean squared velocity at each energy in bins of 0.005 meV, on up to eight randomly shifted k-meshes.", "BoltzTraP2 interpolated the bands from 683 k-points that symmetry leaves distinct, and misses further points near the edges by about 1 meV. The crystal's lattice planes lie up to 9.8 Å apart, so each k-point near a band edge was put on a line of 12 across the zone, at right angles to those planes. As a check, the sums were repeated with lines of half as many, and with a Fourier series that is smoother from one line to the next, each time with other random shifts. That changes the given tables of Seebeck coefficients and conductivities by 4% or less, with a coefficient's size taken as at least 86 μV/K and at most 500.", "The highest power factor is sought among the dopings of 10¹⁷ to 10²¹ per cm³ that give the coefficient the carriers' own sign, and leave the Fermi level within 0.5 eV of the gap. At 300, 600 and 900 K it is still rising at one of those limits.", "The remaining notes are on the crystal's structure and ground state.", "The crystal lies 43 meV per atom above another structure of this formula, one from Alexandria in space group P4_122."]}, "run_times": {"this_property": ["r²SCAN+SOC single point with band energies, 3 runs (14 atoms, 64 k-points): from 13 s (bands at 40 k-points) to 35 s (bands at 152 k-points) on 16 vCPUs (Intel Xeon), summing to 62 s.", "r²SCAN+SOC single point with band energies, 2 runs (14 atoms, 64 k-points): 25 s (bands at 235 k-points) and 57 s (bands at 234 k-points) on 16 vCPUs (Intel Xeon).", "BoltzTraP2, band interpolation and Boltzmann transport, 3 runs (14 atoms, 14 bands): from 23 s to 29 s (both of those: 683 irreducible k-points) on 4 vCPUs (AMD EPYC), summing to 77 s.", "BoltzTraP2, band interpolation and search for valleys (14 atoms, 14 bands, 220 irreducible k-points): 4 s on 4 vCPUs (AMD EPYC).", "Together these used 44 vCPU-minutes."]}}